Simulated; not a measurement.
{"material": "P-3m1 La₂O₃(0001) on Fm-3m NiSi₂(111)", "what": "A dielectric film's permittivity, and the inverse capacitance of its ideal interface, calculated in r²SCAN+rVV10", "check_against_measurements": "The interface capacitance from this method failed its check against measurements, so it is only an ideal, abrupt interface's and shouldn't be taken for a real device's. On six measured capacitors it did worse than guessing, being about 60 m²/F too low for two of amorphous Al₂O₃, for which sapphire stood in, and from 7 too low to 9 too high for the others. The permittivities were far better than guessing, but also missed the bars that were set beforehand: the static one through a few crystals with soft modes, and the electronic one narrowly.", "cell": {"method": "Both lattices are from r²SCAN+rVV10 in VASP, and the electrode is strained to fit the film. This is the pair's smallest fit, whose faces needn't be those that would grow. The learned potential PET-MAD, with D3's dispersion, relaxed 32 placings and chose the endings and how the two lie. r²SCAN+rVV10 in our DFT code then relaxed the stack to 0.01 eV/Å, within any symmetry that it nearly had, and with the electrode's last 3 Å held where that potential left it. The DFT runs have no spin. It wasn't searched for unstable modes, and nothing tests whether the two would react.", "film": {"bulk_lattice_lengths_A": [3.924, 3.924, 6.077], "atoms": 20, "thickness_between_outer_atoms_A": 22.5, "plane_at_the_interface_before_relaxing": "1 O"}, "electrode": {"bulk_lattice_lengths_A": [5.375, 5.375, 5.375], "atoms": 12, "thickness_between_outer_atoms_A": 10.4, "plane_at_the_interface_before_relaxing": "1 Si", "strain_in_the_plane": "+3.3% and +3.3%"}, "shortest_distance_across": "1.76 Å, from the electrode's Si to the film's O"}, "with_frozen_ions": {"method": "r²SCAN+rVV10, with electrons and then holes drawn in by a charged sheet over the film. The ions are frozen.", "program": "our DFT code", "no_value": "The gate changed the filling of the film's own levels by more than our limit, which is 2% of the added carriers, with both electrons and holes. That says nothing of a real stack's leakage, since this functional's gaps are too narrow and the levels may belong to the film's cut faces."}, "bulk_crystal": {"method": "The dielectric response of the film's bulk crystal in r²SCAN+rVV10, along the film's normal, at 0 K and in a fixed cell", "program": "our DFT code", "known_error": "Against measurements, the electronic value was 5% too high on average (41 crystals). The static one was a median of 5% off (43), but up to 60% too high where a mode is soft, and over three times too high in rutile.", "pressure_at_this_lattice_GPa": 0.3, "static_permittivity": 24.9, "electronic_permittivity": 4.42}, "structure": {"about": "As relaxed above. The first 20 atoms are the film's.", "cell_in_the_plane_A": [[3.924, 0.0], [-1.962, 3.398]], "symbols": "O La O La O O La O La O O La O La O O La O La O Si Ni Si Si Ni Si Si Ni Si Si Ni Si", "positions_A": "0.01 2.27 40.70; 1.97 1.13 40.09; 0.01 0.00 38.59; 0.01 2.27 37.10; 1.97 1.13 36.44; 0.01 2.27 34.66; 1.97 1.13 34.00; 0.01 0.00 32.51; 0.01 2.27 31.02; 1.97 1.13 30.36; 0.01 2.27 28.57; 1.97 1.13 27.92; 0.01 0.00 26.41; 0.01 2.27 24.93; 1.97 1.13 24.26; 0.01 2.27 22.47; 1.97 1.13 21.83; 0.01 0.00 20.25; 0.01 2.27 18.85; 1.97 1.13 18.16; 0.01 0.00 6.00; 0.01 2.27 6.72; 1.97 1.13 7.38; 0.01 2.27 9.00; 1.97 1.13 9.73; 0.01 0.00 10.43; 1.97 1.13 12.05; -1.96 3.40 12.74; 0.01 2.27 13.45; -1.96 3.40 15.09; 0.01 2.27 15.75; 1.97 1.13 16.40"}, "run_times": ["structure search with the learned potential PET-MAD and D3 (32 atoms): 89 s on 16 vCPUs (Intel Xeon).", "r²SCAN+rVV10 relaxation of the stack in our DFT code (32 atoms): 70 s on 16 vCPUs (AMD EPYC).", "r²SCAN+rVV10 gating of the stack with frozen ions in our DFT code, 2 runs (32 atoms): 66 to 75 s each on 16 vCPUs (AMD EPYC).", "r²SCAN+rVV10 dielectric response of the bulk crystal in our DFT code (5 atoms): 27 s on 16 vCPUs (AMD EPYC)."]}